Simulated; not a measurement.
{"formula": "Ca2Au6In", "space_group": "P-3m1", "property": "Bader charges", "method": {"name": "r²SCAN, with Bader's analysis of the density", "program": "our DFT code", "known_error": "In our tests on over 100 crystals, our DFT code's and VASP's mean charges of an element differed by 0.01 e in the median, and by about 0.3 e at most, in perchlorates, where our DFT code's match a calculation with all the electrons."}, "notes": ["A Bader charge is not an oxidation state: in a salt it's usually smaller, and in an alloy it also counts how the atoms share the space.", "Our own script averages the atoms' charges, and gives any maximum of the density on a bond between two like atoms of a non-metal or metalloid to those atoms.", "Electrons between the atoms, as in an electride, count as an atom's unless the density has a maximum there.", "The values leave out spin–orbit coupling."], "values": {"mean_charges_e": {"Ca": 1.49, "Au": -0.6, "In": 0.65}, "mean_basin_volumes_Å3": {"Ca": 13.9, "Au": 24.6, "In": 18.1}}, "structure": {"cell": {"a": 6.264, "c": 5.701}, "sites": [["Ca", "2d", "1/3", "2/3", 0.1637], ["Au", "6i", 0.185, 0.815, 0.6756], ["In", "1a", 0, 0, 0]], "relaxed_in": "r²SCAN", "starting_structure": "a calculated one from the Alexandria database"}, "ground_state": {"method": "r²SCAN", "program": "our DFT code", "energy_above_hull_meV_per_atom": 37, "magnetic_order": "none"}, "run_times": {"this_property": ["Our DFT code, r²SCAN single point with Bader charges (9 atoms, 576 k-points): 29 s on 4 vCPUs (AMD EPYC)."]}}